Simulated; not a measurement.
{"film": "amorphous In–Ga–Zn oxide (In:Ga:Zn = 10:1:1)", "defect": "one added H", "method": "Plane-wave PAW DFT in VASP 6.6.1, with the potentials In_d, Ga_d_GW, Zn, O and H, at 450 eV, in a periodic amorphous cell of about 72 metal atoms, made self-consistent at the one k-point (¼, ¼, ¼). Each run begins with a rough one in PBEsol, which in a charged cell gives a BRMIX warning, as it starts from neutral atoms. Every run is a single point at a structure that r²SCAN relaxed in our DFT code, in a cell that a learned potential had quenched. A defect's structure is a minimum from a search about one site. It needn't be the lowest there, nor its charge the stable one. The cell has one defect for about 100 O, and a uniform background cancels any charge. Its O are matched to the perfect film's by the least movement, which also names any vacant site, and a distance from the defect is from the nearest of that site and its H. r²SCAN and LAK are meta-GGAs, and HSE06 is a screened hybrid. A shift is a core electron's binding energy, as XPS sees it, less its element's mean in the perfect cell. An initial-state shift has no hole, and is that of the depth of r²SCAN's 1s level, for the metals too. A shift with the hole comes from the cost in total energy of taking an electron from one atom's O 1s, In 3d, Ga 2p or Zn 2p shell and out of the cell, while the valence electrons relax, without spin, and the atoms and the other core electrons are held. That cost less the 1s level's depth is set against its mean over eight O, or two atoms of that metal, drawn at random from the perfect cell, and the difference is added to the initial-state shift. A defect's cell is aligned with the perfect one on the levels of the half of the atoms that lie furthest from the defect. The atoms described are any hydroxyl's O, the nearest metal to any H on metal and, where electrons are trapped, the nearby metal or pair of metals whose spheres gain most s electrons in r²SCAN. Beside an H, those must also match the metals that hold the electrons in our DFT code. If that leaves no O or no metal, the most changed one is added, which is that within 4 Å whose 1s level the defect moves most, up or down. In, Ga and Zn count as bonded to O within 2.65, 2.35 and 2.5 Å, and to H within 2.45, 2.2 and 2.25, and H to O within 1.3.", "film's_making": "The film is modelled by 7 cubic, periodic and stoichiometric cells of 177 atoms, with no surface and no hydrogen of their own. A learned potential cooled each from a melt, at 30 K/ps from 1,900 to 700 K, at no pressure. Most compositions were cooled more slowly, but those like this one then tend to crystallise. 1 more of this film's cells was dropped for beginning to crystallise. r²SCAN relaxed the cells to zero pressure, though a cube keeps a shear stress of about 1 GPa, and aged them: it put a vacancy (neutral, and +2) or a proton at each O, or a hydride beside each metal atom, relaxed, undid that and relaxed again, and kept any form that was over 0.04 eV lower with no O–O or metal–metal bond. A wider search can still find lower ones. A sputtered or ALD film isn't made so, and its structure may differ.", "known_errors": "An initial-state shift can have the wrong sign beside a defect: in our first 450 or so defects, r²SCAN's hole added 0.4 to 1.0 eV at a hydroxyl, and took 0.3 to 1.0 eV from a metal with trapped electrons, 0.2 ± 0.1 from a hydride's metal and 0.1 ± 0.2 from an O beside a vacancy. Beside a charged defect that was alone, with no free carriers, the shifts would be roughly 0.2 eV higher for each positive charge and lower for each negative one, which can be 100% of them, and that isn't added. The few drawn atoms leave the zero of the shifts with a hole unsure by about 0.04 eV, or 8% of a shift of 0.5 eV. In five defects' cells, a cutoff of 600 eV or four k-points moved r²SCAN's shifts by at most 0.01 eV, or 2% of their mean size. Between gases, such shifts were within about 5% of those of PySCF with all electrons, though each metal had only two or three gases. No larger cell was tried, and no second code has repeated a film.", "lab_check": "Against hydroxyls' measured O 1s shifts in eight crystalline hydroxides and oxyhydroxides, r²SCAN's were 14% (0.16 eV) off on average, mostly too small, which passes our bar of 25%. LAK's and HSE06's were 12% off. In amorphous InGaZnO₄, ZnGa₂O₄ and ZnAl₂O₄, seven separations of O 1s from a metal's line, less the same in that metal's own oxide, were 92% (0.23 eV) off in r²SCAN, which misses that bar, though the sources themselves scatter by 0.1 to 0.3 eV. The shifts of metal–metal bonds in GaSe and InSe had the right sign and were 33% too small, but are too few for a test. No shift at a vacancy or a hydride was checked.", "series": "XPS shifts: added H atoms in amorphous In–Ga–Zn oxide (In:Ga:Zn = 10:1:1)", "cell": {"name": "cell 6, site 79", "atoms_with_no_defect": "In60 Ga6 Zn6 O105", "side_Å": 13.31, "film's_density_g/cm³": 6.57}, "charge": "−1", "hydrogen_is": "H on metal", "atoms_within_4_Å_of_the_defect_or_described_below,_by_their_numbers_in_this_cell,_xyz_in_Å": "H 177: 0.00 0.00 0.00; In 1: -0.80 1.44 -0.54; In 39: 1.13 -1.53 -0.48; O 126: 2.44 0.22 0.53; O 173: -0.93 -2.02 -1.21; O 94: 0.11 -2.30 1.26; O 79: 0.18 2.38 1.22; O 156: -2.62 0.76 0.22; O 82: 1.93 -0.29 -2.00; In 14: -1.89 -2.33 0.55; O 87: -0.66 1.33 -2.72; In 26: 2.33 2.23 1.28; Ga 63: 3.42 0.51 -1.17; In 51: 0.57 -0.21 -3.63; In 9: 0.49 -2.05 3.22; O 96: -1.19 3.52 -1.02; O 149: 2.91 -2.53 0.27; In 46: -0.25 1.85 3.40", "about_this_form": ["This form came from a search for H on metal, which usually isn't the lowest at this charge: in r²SCAN a hydroxyl beside a metal–metal bond is often lower."], "atoms": [{"line": "O 1s of atom 156", "is": "the most changed O within 4 Å", "neighbours_(and_how_many_O_each_metal_has)": "In at 2.09 Å (4 O), In at 2.11 Å (6 O), In at 2.14 Å (5 O)", "from_the_defect_Å": 2.74, "in_the_perfect_film": "In at 2.06 Å (4 O), In at 2.15 Å (6 O), In at 2.24 Å (5 O)", "moved_from_there_Å": 0.19, "initial-state_shift_in_r²SCAN_eV": -0.33, "of_which_the_change_from_the_perfect_film_eV": -0.43, "shift_with_the_hole_eV": {"r²SCAN": -0.36, "LAK": -0.36, "HSE06": -0.39}}, {"line": "In 3d of atom 1", "is": "the nearest metal to an H on metal", "neighbours": "O at 2.09, 2.17, 2.19 and 2.22 Å; H at 1.74 Å; nearest metal In at 3.27 Å", "from_the_defect_Å": 1.74, "in_the_perfect_film": "O at 2.06, 2.09, 2.11 and 2.15 Å; nearest metal In at 3.23 Å", "moved_from_there_Å": 0.12, "initial-state_shift_in_r²SCAN_eV": 0.1, "of_which_the_change_from_the_perfect_film_eV": -0.66, "shift_with_the_hole_eV": {"r²SCAN": -0.05, "LAK": -0.1, "HSE06": -0.06}}], "other_atoms_within_4_Å": {"columns": "the atom (and its neighbours), its distance from the defect in Å, its initial-state shift in r²SCAN, and the change in that from the perfect film, in eV", "rows": ["In 39 (6 O and 1 H, was 6 O) 1.96 -0.43 -0.08", "O 126 (In3Ga) 2.51 -0.14 -0.09", "O 173 (In3) 2.53 -0.74 -0.23", "O 94 (In3) 2.62 -0.32 -0.04", "O 79 (In4) 2.68 0.22 -0.40", "O 82 (In2Ga) 2.79 -0.52 -0.37", "In 14 (5 O) 3.06 -0.20 -0.01", "O 87 (In4) 3.10 0.21 -0.27", "In 26 (5 O) 3.47 0.19 0.00", "Ga 63 (5 O) 3.65 -0.06 -0.10", "In 51 (6 O) 3.68 -0.33 -0.02", "In 9 (5 O) 3.85 0.28 0.02", "O 96 (In3Zn) 3.85 0.28 -0.02", "O 149 (In4) 3.87 -0.51 -0.10", "In 46 (6 O) 3.88 0.69 -0.07"]}, "initial-state_shifts_in_r²SCAN_of_the_cell's_105_O": {"mean_change_from_the_perfect_film_of_the_9_within_4_Å_eV": -0.22, "greatest_eV": {"here": 0.92, "at_the_same_sites_in_the_perfect_film": 0.9}, "number_over_+0.8_eV": {"here": 1, "at_the_same_sites_in_the_perfect_film": 1}}, "rough_addition_to_the_shifts_beside_the_defect_if_it_were_alone,_with_no_background_or_free_carriers,_as_a_point_charge_in_the_film's_calculated_static_permittivity_eV": -0.17, "mean_seconds_for_one_hole_on_16_vCPUs,_with_the_last_two_starting_from_r²SCAN's_orbitals": {"the start in PBEsol": 265, "r²SCAN": 363, "LAK": 547, "HSE06": 2448}, "run_times": ["r²SCAN ground state, with core levels and field gradients, in VASP, 2 runs (177 to 178 atoms): 687 to 793 s each on 16 vCPUs (AMD EPYC, Intel Xeon).", "single points with a core hole in r²SCAN, then LAK, then HSE06, in VASP, 2 runs (178 atoms): 3,456 to 3,793 s each on 16 vCPUs (AMD EPYC, Intel Xeon).", "LAK ground state, with core levels and field gradients, in VASP (178 atoms): 1,054 s on 16 vCPUs (AMD EPYC).", "HSE06 ground state, with core levels and field gradients, in VASP (178 atoms): 3,885 s on 16 vCPUs (AMD EPYC)."]}